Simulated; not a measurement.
{"formula": "CaNi", "space_group": "Cmcm", "property": "orbital make-up of the electronic states", "method": {"name": "r²SCAN, with Löwdin's projections of the states", "program": "our DFT code", "known_error": "In our tests on 61 crystals, our DFT code and VASP agreed within 0.05 eV on a centre and 1 point on a share nine times in ten, but another choice of orbitals often changes a share by 10 to 60% of itself, and typically moves a centre by 0.1 eV, or by 0.3 for an early metal's d and 0.7 for a metal's p."}, "notes": ["Our DFT code projects the states on free atoms' orbitals, made orthogonal by Löwdin's method, and our own script averages over energy, so counts and shares are approximate.", "A shell's centre is the mean energy of the middle 80% of its filled states, over all its element's atoms, and its marks are the means around their 10% and 90% points. Its count includes its share of the bonds, so a formally empty shell has one too.", "Energies are from the Fermi level, and states are counted down to −12 eV. A shell may have gaps between its marks, so its centre is a mean and needn't be a level. Weight in a distant band can pull a mark far out, and the centre too.", "Densities of states are of both spins, and are converged to about 5%, except beside narrow peaks and in dips. Those at the Fermi level are averaged over about 0.1 eV, so beside a steep edge they take in its tail.", "The rest of the states lies in shells that aren't named, such as most elements' outer s, or in no orbital, as between the atoms. Most metals' empty p shells aren't projected on, so their neighbours' counts and shares take in part of that weight.", "The empty d shell of Ca is projected on for the shares, and not for the counts.", "The d shell of Ca is wide enough to take in part of the neighbours' states, so its weight at the Fermi level can be too high."], "values": {"filled_shells": {"Ni 3d": {"electrons_per_atom": 9.1, "centre_eV": -1.63, "lower_mark_eV": -2.6, "upper_mark_eV": -0.6}}, "states_at_the_fermi_level_per_eV_per_atom": 0.5, "mean_states_per_eV_per_atom_in_ranges_from_the_fermi_level": {"−1.5 to 0 eV": 1.66, "−0.3 to 0 eV": 0.57, "0 to 0.3 eV": 0.47, "0 to 1.5 eV": 0.61}, "shares_at_the_fermi_level_percent": {"Ni 3d": 48, "Ca 3d": 21, "the rest": 31}, "states_at_the_fermi_level_per_eV_per_atom_of_its_element": {"Ca 3d": 0.21, "Ni 3d": 0.48}}, "structure": {"cell": {"a": 4.244, "b": 10.158, "c": 4.053}, "sites": [["Ca", "4c", 0, 0.1436, 0.25], ["Ni", "4c", 0, 0.4542, 0.25]], "relaxed_in": "r²SCAN", "starting_structure": "a calculated one from the Open Quantum Materials Database"}, "ground_state": {"method": "r²SCAN", "program": "our DFT code", "energy_above_hull_meV_per_atom": 47, "magnetic_order": "none"}, "notes_on_the_results": {"notes": ["Within 1.5 eV of the Fermi level the density of states, per eV and atom and averaged over about 0.1 eV, is highest (2.70) at the lower end of that range. Within 1.5 eV of the Fermi level it is lowest (0.44) at +0.15 eV.", "The remaining notes are on the crystal's structure and ground state.", "The crystal lies 47 meV per atom above another structure of this formula, one from Alexandria in space group R-3m."]}, "run_times": {"this_property": ["Our DFT code, r²SCAN single point with density of states, 2 runs (4 atoms, 9×9×9 k-mesh, 4,624-point k-mesh for the density of states): 10 to 13 s each on 16 vCPUs.", "Of these, the runs added for the analysis of the shells (methods run: r²SCAN) used 2.7 vCPU-minutes.", "Of these, the runs added for the analysis of the Fermi level (methods run: r²SCAN) used 3.5 vCPU-minutes.", "A calculation may also rest on runs that weren't added for it."]}}